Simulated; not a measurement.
{"formula": "BaAc3Fe4O12", "space_group": "Amm2", "property": "altermagnetism and spin splitting", "method": {"name": "r²SCAN+U (U = 2.5 eV on Fe)", "program": "dft", "known_error": "Its classing of a given order agreed with a second analysis for all 137 antiferromagnets in our tests, so it is as sure as the calculated order and structure."}, "notes": ["These values belong to the calculated collinear order, which may well not be the real one, and another order would have others.", "In the calculated order, spins are opposed in all of the Fe–Fe pairs at 3.92 Å and in none at 3.94 Å. The real crystal's pattern can be another.", "The values leave out spin–orbit coupling.", "The remaining notes are on the crystal's structure and ground state.", "r²SCAN+U can choose the wrong magnetic order, or give one to a crystal that really has none."], "caution": "The crystal's structure or ground state is in some doubt; see the notes after the results.", "values": {"is_altermagnet": false, "largest_spin_moment_within_a_sphere_μB": 3.82, "best_other_order_less_best_altermagnet_meV_per_magnetic_atom": -13}, "structure": {"cell": {"a": 7.913, "b": 7.887, "c": 8.065}, "sites": [["Ba", "2a", 0, 0, 0], ["Fe", "8f", 0.248, 0.2498, 0.2511], ["Ac", "2a", 0, 0, 0.5011], ["Ac", "2b", 0.5, 0, 0.0009], ["Ac", "2b", 0.5, 0, 0.503], ["O", "4c", 0.2392, 0, 0.7448], ["O", "4c", 0.2747, 0, 0.2514], ["O", "4d", 0, 0.2328, 0.256], ["O", "4e", 0.5, 0.2311, 0.7528], ["O", "8f", 0.2566, 0.2444, 0.5012]], "relaxed_in": "r²SCAN+U (U = 2.5 eV on Fe)", "starting_structure": "a guess, made by putting other elements into another crystal's structure, and relaxing or resizing it with learned potentials"}, "ground_state": {"method": "r²SCAN+U", "program": "dft", "energy_above_hull_meV_per_atom": 5, "magnetic_order": "antiferromagnetic", "kind_of_order_is_decided_in_this_method": false}, "notes_on_the_results": {"notes": ["It isn't an altermagnet, since a translation takes one spin's atoms to the other's, which makes the two spins' bands the same at every k-point. Of the orders that were searched, the best altermagnet lies 13 meV per Fe higher. That compares the best order of each sort on the structure and k-points of the search's rougher runs, and so leaves out what each gains by relaxing.", "The remaining notes are on the crystal's structure and ground state.", "The crystal's relaxation began in space group Pmm2 with 20 atoms in the primitive cell, and didn't keep that symmetry.", "The magnetic order is undecided, since the lowest states are too close to rank with confidence.", "The ground state's Fermi level lies about 0.6 eV below a gap of about 1.1 eV, with 2 holes between them for every 40 atoms.", "The crystal comes out as a metal with its U, which suits insulators: a U favours moments, and an order of charges or orbitals that would open a gap can be missed."]}}